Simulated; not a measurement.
{"formula": "BaWO4", "space_group": "I4_1/a", "property": "relaxed structure and ground state", "method": {"name": "LDA", "program": "dft", "in_general": "The crystal is relaxed with density functional theory in a plane-wave PAW code, using LDA, the local density approximation, with spin. DFT starts from a learned potential's guess (PET-MAD or PET-OMat) where that lies near the starting structure, and from the starting structure too where the guess goes far. A few collinear magnetic orders are tried wherever a moment survives, and the relaxation keeps the starting symmetry unless such an order lowers it. All this is at 0 K, for perfectly ordered crystals, without zero-point energy, spin–orbit coupling, a Hubbard U or long-range dispersion forces.", "caveats": ["Its PAW files were made for PBE, and in tests two programs' LDA formation energies typically differed by 0.01 eV per atom, and by 0.02 in oxides."]}, "structure": {"origin_choice": 2, "cell": {"a": 5.546, "c": 12.278}, "sites": [["Ba", "4a", 0, 0.25, 0.125], ["W", "4b", 0, 0.25, 0.625], ["O", "16f", 0.1354, 0.0211, 0.706]], "relaxed_in": "LDA", "starting_structure": "a calculated one from the Materials Project", "before_relaxation": {"space_group": "I4_1/a", "origin_choice": 2, "cell": {"a": 5.667, "c": 12.739}, "sites": [["Ba", "4a", 0, 0.25, 0.125], ["W", "4b", 0, 0.25, 0.625], ["O", "16f", 0.1255, 0.0193, 0.7036]]}}, "values": {"volume_Å3_per_atom": 15.73, "density_g_per_cm3": 6.77, "formation_energy_eV_per_atom": -2.927, "band_gap_eV": 4.67, "least_direct_gap_eV": 4.75, "magnetic_order": "none"}, "notes_on_the_results": {"notes": ["Relaxed BaWO₄: space group I4_1/a, 12 atoms in the primitive cell, 15.73 Å³ per atom, 6.77 g/cm³", "Neighbours: Ba has 8 O (4 at 2.67 and 4 at 2.71 Å) [BaO₈ triangular dodecahedron]. W has 4 O at 1.78 Å [WO₄ tetrahedron]. O has 1 W at 1.78 Å and 2 Ba at 2.67 and 2.71 Å. The shortest Ba–W distance is 3.92 Å.", "Formation energy: −2.927 eV per atom, from bcc Ba (space group Im-3m), bcc W (space group Im-3m) and O₂ molecules.", "Magnetism: no moments survive from a start with parallel spins.", "Band gap (LDA): 4.67 eV, indirect, from Γ to the zone-boundary point k = (0, 0, 1). The least direct gap is 4.75 eV, at Γ. Here k is in the reciprocal axes of the conventional cell."]}, "run_times": {"this_calculation": ["LDA single point, 2 runs (12 atoms): 5 s (4×4×4 k-mesh, spin-polarised) and 10 s (200 k-points) on 4 vCPUs.", "LDA relaxation (12 atoms, 4×4×4 k-mesh, 6 steps): 9 s on 4 vCPUs (AMD EPYC).", "LDA single point with band energies, 2 runs (12 atoms, 4×4×4 k-mesh): 2 s (bands at 6 k-points) and 5 s (bands at 49 k-points) on 4 vCPUs (AMD EPYC).", "Together these used 2.1 vCPU-minutes."]}}